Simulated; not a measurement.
{"formula": "Ba2CuGa2", "space_group": "C2/m", "property": "Bader charges", "method": {"name": "r²SCAN, with Bader's analysis of the density", "program": "our DFT code", "known_error": "In our tests on over 100 crystals, our DFT code's and VASP's mean charges of an element differed by 0.01 e in the median, and by about 0.3 e at most, in perchlorates, where our DFT code's match a calculation with all the electrons."}, "notes": ["Sites are numbered by element in the order of the structure's list, and are given only where an element's atoms differ by 0.05 e or more.", "A Bader charge is not an oxidation state: in a salt it's usually smaller, and in an alloy it also counts how the atoms share the space.", "Our own script averages the atoms' charges, and gives any maximum of the density on a bond between two like atoms of a non-metal or metalloid to those atoms.", "Electrons between the atoms, as in an electride, count as an atom's unless the density has a maximum there."], "structure": {"cell": {"a": 10.934, "b": 5.182, "c": 10.994, "beta": 115.54}, "sites": [["Ba", "4i", 0.0908, 0, 0.3694], ["Ba", "4i", 0.3177, 0, 0.8279], ["Cu", "4i", 0.3524, 0, 0.1414], ["Ga", "4i", 0.0995, 0, 0.9633], ["Ga", "4i", 0.4057, 0, 0.3865]], "relaxed_in": "r²SCAN", "starting_structure": "a calculated one from the Alexandria database"}, "values": {"mean_charges_e": {"Ba": 1.07, "Cu": -0.55, "Ga": -0.79}, "charges_of_unlike_sites_e": {"Ga1": -0.6, "Ga2": -0.99}, "mean_basin_volumes_Å3": {"Ba": 30.0, "Cu": 21.8, "Ga": 29.4}}, "ground_state": {"method": "r²SCAN", "program": "our DFT code", "energy_above_hull_meV_per_atom": 111, "magnetic_order": "none"}, "run_times": {"this_property": ["Our DFT code, r²SCAN single point with Bader charges (10 atoms, 405 k-points): 22 s on 16 vCPUs (AMD EPYC)."]}}